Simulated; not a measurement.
{"formula": "Sc4SiSb", "space_group": "P2_1/m", "property": "Mössbauer parameters", "of": {"nucleus": "121Sb"}, "method": {"name": "r²SCAN", "program": "dft", "known_error": "In our tests its isomer shifts missed 16 measured ones by 0.5 mm/s on average, and its quadrupole couplings missed 83 measured ones of various elements, three of them Sb's, by 10% in the median."}, "notes": ["The parameters are for atoms at rest. Velocities are for the γ ray of 37.13 keV. The coupling is eQVzz, for the ground level's tabulated quadrupole moment Q of −543 mb (Stone, IAEA, INDC(NDS)-0833, 2021).", "The hyperfine field rests on the calculated magnetic order, leaves out its orbital and dipolar parts, and isn't given as a value. At Sb in Pd₂MnSb it was 15% too large (Phys. Rev. C 13, OSTI 7362589).", "The isomer shift is against InSb, from the density at the nucleus by a straight line that is fitted to the measured shifts of 16 sites. In our tests that line put InSb itself at +0.47 mm/s, and not at zero. How well it ranks similar crystals hasn't been tested.", "Spin–orbit coupling is left out, which can move the gradients at and beside Sb. In our tests it moved some heavy elements' by next to nothing, and Bi's in Bi₂Se₃ by over half.", "The gradients are those of the magnetic state, whose order, uneven filling of the orbitals or slight distortion can give a site a gradient or an asymmetry that the structure's symmetry forbids.", "The remaining notes are on the crystal's structure and ground state.", "r²SCAN can give a metal moments that are too large, or that the real one lacks, and can choose the wrong order."], "caution": "The crystal's structure or ground state is in some doubt; see the notes after the results.", "values": {"sites": {"Sb": {"isomer_shift_mm_per_s": 1.74, "quadrupole_coupling_mm_per_s": -6.59, "Vzz_1e21_V_per_m2": 15.0, "asymmetry": 0.33, "Vzz_axis": "at 79° to its shortest bond (to Sc)", "contact_hyperfine_field_T": null}}}, "structure": {"cell": {"a": 5.481, "b": 6.057, "c": 7.921, "beta": 97.63}, "sites": [["Sc", "2e", 0.1482, 0.25, 0.0462], ["Sc", "2e", 0.8283, 0.25, 0.6528], ["Sc", "4f", 0.3398, 0.5058, 0.7387], ["Si", "2e", 0.6537, 0.25, 0.963], ["Sb", "2e", 0.232, 0.25, 0.4144]], "relaxed_in": "r²SCAN", "starting_structure": "a calculated one from the Alexandria database"}, "ground_state": {"method": "r²SCAN", "program": "dft", "energy_above_hull_meV_per_atom": 90, "magnetic_order": "antiferromagnetic", "kind_of_order_is_decided_in_this_method": false}, "notes_on_the_results": {"notes": ["At Sb the calculation gives a contact hyperfine field of size 2.4 T.", "By Löwdin's projections, Sb's valence shell holds 1.57 s and 4.08 p electrons, of which the p orbital along the axis of Vzz holds 1.31 electrons, and the two across it 1.38 each on average. These counts move charge from anions to cations, so they compare only between sites with like neighbours, and to about 0.03 electron. In our tests an imbalance of under 0.2 electron followed the gradient poorly. In a few test crystals an s electron was worth about −19 mm/s of shift, and a p electron +1.", "The remaining notes are on the crystal's structure and ground state.", "The magnetic order is undecided, since the lowest states are too close to rank with confidence."]}, "run_times": {"this_property": ["r²SCAN single point with electric field gradients, 2 runs (24 atoms, spin-polarised): 1.7 min (360 k-points) and 2.1 min (168 k-points) on 16 vCPUs.", "r²SCAN single point (24 atoms, 180 k-points, spin-polarised): 3.4 min on 16 vCPUs (Intel Xeon).", "Together these used 1.9 vCPU-hours."]}}